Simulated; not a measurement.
{"formula": "LiOsCl6", "space_group": "C2/m", "property": "Mössbauer parameters", "of": {"nucleus": "189Os"}, "method": {"name": "r²SCAN+rVV10", "program": "dft", "known_error": "These runs use the DFT code's usual PAW data, as the ground state did."}, "notes": ["The parameters are for atoms at rest. Velocities are for the γ ray of 36.2 keV. The coupling is eQVzz, for the ground level's tabulated quadrupole moment Q of +860 mb (Stone, IAEA, INDC(NDS)-0833, 2021).", "The hyperfine field rests on the calculated magnetic order, leaves out its orbital and dipolar parts, which can be as large, and isn't given as a value. It has hardly been tested at this nucleus, and may be several times off.", "The isomer shift is against a source of ¹⁸⁹Ir, from the density at the nucleus by a straight line that is fitted to the measured shifts of 5 sites. So few sites, none of them in an alloy, make the known error itself unsure, and three of them are complex ions, which we calculated in salts of our own choice. We haven't compared this nucleus's calculated couplings with measured ones.", "Spin–orbit coupling is left out, which can move the gradients at and beside Os. In our tests it moved some heavy elements' by next to nothing, and Bi's in Bi₂Se₃ by over half.", "The gradients are those of the magnetic state, whose order, uneven filling of the orbitals or slight distortion can give a site a gradient or an asymmetry that the structure's symmetry forbids.", "The gradient at Os depends on how its open d shell is filled, which spin–orbit coupling, left out here, can change. In our tests on four salts of Fe with nearly degenerate d orbitals, the splittings were mostly 1.6 to 3 times too large.", "The remaining notes are on the crystal's structure and ground state.", "Without a U, the gap in r²SCAN+rVV10 of a compound with moments on an open d shell can be several times too narrow.", "The magnetic orders were compared without spin–orbit coupling, which is strong on Os, and can change which is lowest.", "r²SCAN+rVV10 can choose the wrong magnetic order, or give one to a crystal that really has none."], "caution": "The crystal's structure or ground state is in some doubt; see the notes after the results.", "values": {"sites": {"Os": {"isomer_shift_mm_per_s": 0.18, "quadrupole_coupling_mm_per_s": -4.0, "Vzz_1e21_V_per_m2": -5.61, "asymmetry": 0.38, "Vzz_axis": "towards a neighbouring Cl", "contact_hyperfine_field_T": null}}}, "structure": {"cell": {"a": 6.132, "b": 10.505, "c": 6.065, "beta": 110.63}, "sites": [["Li", "2a", 0, 0, 0], ["Os", "2d", 0, 0.5, 0.5], ["Cl", "4i", 0.269, 0, 0.725], ["Cl", "8j", 0.2328, 0.3444, 0.7404]], "relaxed_in": "r²SCAN+rVV10", "starting_structure": "a calculated one from the Alexandria database"}, "ground_state": {"method": "r²SCAN+rVV10", "program": "dft", "energy_above_hull_meV_per_atom": 11, "magnetic_order": "antiferromagnetic"}, "notes_on_the_results": {"notes": ["At Os the calculation gives a contact hyperfine field of size 71.1 T.", "By Löwdin's projections in the DFT code, Os's d orbitals hold 6.15 electrons, and dxy + dx²−y² − (dxz + dyz)/2 − dz² is −0.05, with z along the axis of Vzz. These counts move charge from anions to cations, so they compare only between sites with like neighbours, and to about 0.03 electron. A positive imbalance makes Vzz more positive, but uneven p orbitals, which aren't counted, often outweigh it.", "The remaining notes are on the crystal's structure and ground state.", "In its magnetic order, a distortion strains the crystal by up to 0.2%, which is averaged out in the structure that is given."]}, "run_times": {"this_property": ["r²SCAN+rVV10 single point with electric field gradients (16 atoms, 108 k-points, spin-polarised): 45 s on 4 vCPUs (Intel Xeon).", "r²SCAN+rVV10 single point (16 atoms, 108 k-points, spin-polarised): 25 s on 16 vCPUs (Intel Xeon).", "Together these used 9.7 vCPU-minutes."]}}